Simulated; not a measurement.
{"formula": "Zr2TiAuN", "space_group": "P4/mmm", "property": "a calculation that gave no result", "of": {"calculation": "magnetocrystalline anisotropy", "settings": {"functional": "r2SCAN", "self-consistent": false}}, "method": {"name": "magnetocrystalline anisotropy, for the crystal as relaxed in r²SCAN", "program": "dft"}, "notes": ["The remaining notes are on the crystal's structure and ground state.", "r²SCAN can give a metal moments that are too large, or that the real one lacks, and can choose the wrong order."], "structure": {"cell": {"a": 4.478, "c": 4.094}, "sites": [["Zr", "2e", 0, 0.5, 0.5], ["Ti", "1a", 0, 0, 0], ["Au", "1c", 0.5, 0.5, 0], ["N", "1b", 0, 0, 0.5]], "relaxed_in": "r²SCAN", "starting_structure": "a calculated one from the Alexandria database"}, "ground_state": {"method": "r²SCAN", "program": "dft", "energy_above_hull_meV_per_atom": 35, "magnetic_order": "antiferromagnetic"}, "notes_on_the_results": {"notes": ["The anisotropy is not settled, since the spins' response to spin–orbit coupling could not be solved."]}, "run_times": {"this_calculation": ["r²SCAN single point with force-theorem magnetic anisotropy, stopped by an error (10 atoms, 216 k-points, spin-polarised): 25 s on 16 vCPUs (AMD EPYC)."]}}